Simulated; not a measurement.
{"formula": "CdZn3Se4", "space_group": "P-4m2", "property": "point defect", "of": {"defect": "Zn on Cd's site"}, "method": {"name": "r²SCAN+rVV10 supercell at one k-point, searched from several starting structures in PBEsol, corrected for its size, and set against HSE06's band edges", "program": "VASP 6.6.1, with our DFT code for the band edges and the permittivity, and pydefect 0.10.1 for the correction", "known_error": "This sort of defect wasn't checked systematically, but donors' levels deeper than 0.1 eV were 0.4 eV from measured ones on average, and anion vacancies' 0.6 eV; formation energies were 0.5 eV off for Schottky and Frenkel pairs, nearly all in halides, and a like calculation of neutral oxygen vacancies was 0.8 eV off."}, "notes": ["Charges from +2 to −2 were calculated, in a supercell of 64 atoms whose images lie 11.5 Å apart. There, at one mean-value k-point, away from Γ, VASP relaxed 14 defect structures with PBEsol, and then, with r²SCAN+rVV10, the best at each charge that the defect held. A relaxation stops, often at its first step in the second functional, once it is predicted to gain under 4 meV more in the first or 8 meV in the second, and that gain is counted. One that runs out of steps may have up to 50 meV left. The size correction (after Kumagai and Oba) uses a static permittivity of 9.5 to 9.6 by axis.", "An electron that might trap itself beside it wasn't sought. Only the nearest neighbours are listed, so longer bonds may be left out.", "The remaining notes are on the crystal's structure and ground state.", "The gap in r²SCAN+rVV10 is typically 20 to 30% too narrow, by our tests."], "caution": "Some of these results are doubtful; see the notes after them.", "values": {"host_band_gap_eV": 2.11, "stable_charges": [0], "transition_levels": [], "formation_energy_with_fermi_level_at_valence_band_top_eV": {"0": -0.02}, "formation_energy_with_fermi_level_in_mid_gap_eV": -0.02, "growth_for_these_energies": {"favours_the_defect": "most", "chemical_potentials_from_elements_at_0_K_eV": {"Zn": -0.2, "Cd": 0.0}, "in_equilibrium_with": ["the phases into which the crystal would decompose, in its place", "solid ZnSe from the Materials Project"]}}, "structure": {"cell": {"a": 4.051, "c": 11.604}, "sites": [["Cd", "1a", 0, 0, 0], ["Zn", "1d", 0, 0, 0.5], ["Zn", "2f", 0.5, 0.5, 0.2616], ["Se", "2g", 0, 0.5, 0.1432], ["Se", "2g", 0, 0.5, 0.6192]], "relaxed_in": "r²SCAN+rVV10", "starting_structure": "a calculated one from the Alexandria database"}, "ground_state": {"method": "r²SCAN+rVV10", "program": "our DFT code", "energy_above_hull_meV_per_atom": 10, "magnetic_order": "none"}, "notes_on_the_results": {"notes": ["Aligned by the mean electrostatic potential, HSE06's valence-band top lies 0.31 eV below r²SCAN+rVV10's, and its conduction-band bottom 0.26 eV above r²SCAN+rVV10's, whose gap is 1.54 eV with the supercell's settings. Unless it is said below, a deep level stays put while those edges move, so its depth changes by that edge's shift.", "The defect is neutral at every Fermi level, with no level in the gap.", "At a charge of 0, it has 4 Se at 2.47 Å, where Cd had 4 Se at 2.62 Å.", "These energies put the crystal 10 meV per atom above its competing phases of other formulas, which is within the functional's error, so it is taken as level with them, which narrows the chemical potentials' range or fixes them.", "These numbers aren't settled, and are only for information. With the Fermi level at the valence-band top, the formation energy came out at 1.31 eV at a charge of +2.", "When neutral it costs about nothing, so it mixes freely with the host."]}, "run_times": {"this_property": ["Our DFT code, r²SCAN single point, 2 runs (8 atoms): 9 s (50 k-points) and 14 s (196 k-points) on 4 vCPUs (AMD EPYC).", "Our DFT code, r²SCAN single point with band energies, 3 runs (8 atoms): from 7 s (50 k-points, bands at 3 k-points) to 16 s (50 k-points, bands at 58 k-points) on 4 vCPUs (AMD EPYC), summing to 33 s.", "Our DFT code, HSE06 single point (8 atoms, 50 k-points): 25 s on 16 vCPUs (AMD EPYC).", "Our DFT code, r²SCAN DFPT Γ-point phonons, permittivity and Born charges with their ground state (8 atoms, 100 k-points, 324-point k-mesh for the density and further k-points of its own for the field's response): 54 s on 16 vCPUs (AMD EPYC).", "pydefect, finite-size charge corrections, 14 runs: 2 to 3 s each on 4 vCPUs (AMD EPYC), summing to 38 s.", "Its runs, timed or not, include those on the perfect crystal, and any on an element, but not those behind its hull of competing phases."]}}